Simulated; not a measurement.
{"formula": "SbO2", "space_group": "Pna2_1", "property": "piezoelectric response", "method": {"name": "r²SCAN, from the Berry phases and stresses of strained cells, the Born charges and the vibrations at Γ, at 0 K", "program": "dft", "known_error": "In our tests of r²SCAN on three crystals like wurtzite, d₃₃ was 2 to 20% from the measured one, and a soft crystal's coefficients, or those whose electrons' and atoms' parts largely cancel, can be much further off."}, "notes": ["The coefficients are the independent ones of one domain, in Voigt's notation, with x along a and y in the plane of a and b. e is for a held strain, and d for a free crystal. Both change sign in the inverted crystal.", "The values leave out spin–orbit coupling.", "The remaining notes are on the crystal's structure and ground state.", "The gap in r²SCAN is typically 20 to 30% too narrow, by our tests."], "values": {"largest_longitudinal_e_C_per_m2": 0.36, "largest_longitudinal_d_pC_per_N": 3.4, "largest_shear_d_pC_per_N": 8.8, "size_of_hydrostatic_d_pC_per_N": 2.0, "largest_longitudinal_g_mV_m_per_N": 18.0, "largest_thickness_coupling_k2_percent": 0.4, "largest_shear_thickness_coupling_k2_percent": 2.8, "largest_clamped_film_e31f_C_per_m2": 0.67, "largest_harvesting_figure_GPa": 2.5, "e_C_per_m2": {"e15": -0.56, "e24": 0.21, "e31": 0.1, "e32": 0.31, "e33": 0.21}, "d_pC_per_N": {"d15": -8.8, "d24": 3.7, "d31": -0.2, "d32": 1.6, "d33": 0.5}, "elastic_constants_GPa": {"C11": 211, "C12": 71.8, "C13": 37.9, "C22": 178, "C23": 59.9, "C33": 233, "C44": 56.5, "C55": 63.4, "C66": 105}}, "structure": {"cell": {"a": 5.458, "b": 4.839, "c": 11.852}, "sites": [["Sb", "4a", 0.0228, 0.0378, 0], ["Sb", "4a", 0.1303, 0.5011, 0.2485], ["O", "4a", 0.0772, 0.8011, 0.8051], ["O", "4a", 0.1502, 0.6658, 0.4064], ["O", "4a", 0.1537, 0.2976, 0.6925], ["O", "4a", 0.1811, 0.34, 0.0942]], "relaxed_in": "r²SCAN", "starting_structure": "a measured one from the Crystallography Open Database"}, "ground_state": {"method": "r²SCAN", "program": "dft", "energy_above_hull_meV_per_atom": 0, "magnetic_order": "none"}, "notes_on_the_results": {"notes": ["The longitudinal e is largest in size along (x, y, z) = (0.85, 0.00, 0.53), at −0.36 C/m². Of that, −0.06 comes from the electrons with the atoms held, and −0.30 from the atoms' shifts, to which the vibration at 92 cm⁻¹ (68% Sb and 32% O, by kinetic energy) gives −0.37.", "A plate's most nearly longitudinal thickness vibration has a coupling k² of up to 0.4%, with the plate's normal along (x, y, z) = (0.00, 0.82, 0.58). Along it, the static permittivity with the cell held is 15.9, and the stiffness against stretching is 182 GPa. A shear thickness vibration's k² is up to 2.8%, with the normal along a. Its motion is along (x, y, z) = (0.00, 0.00, 1.00), with an e of 0.56 C/m² in size and a stiffness at zero field of 63.4 GPa. The static permittivity along that normal is 19.4.", "In a film that its substrate holds in the plane, the transverse coefficient e₃₁,f, which is the charge on its faces for a stretch in the plane, is up to 0.67 C/m² in size, with the film's normal along (x, y, z) = (0.85, 0.00, 0.53). With that normal, e₃₁,f is +0.67 C/m² for a stretch along (x, y, z) = (−0.53, 0.00, 0.85), against +0.28 for one across that. Of the +0.67, +0.12 comes from the electrons with the atoms held, and +0.55 from the atoms' shifts, to which the vibration at 92 cm⁻¹ (68% Sb and 32% O, by kinetic energy) gives +0.52. The harvesting figure e₃₁,f²/ε is up to 2.5 GPa, with the normal along (x, y, z) = (0.86, 0.00, 0.52), where the film's relative permittivity is 20.6.", "In size, the largest longitudinal d is 3.4 pC/N, along (x, y, z) = (0.83, 0.00, 0.56). The largest voltage coefficient g of a plate with electrodes on its faces, which is d over the free crystal's permittivity, both along its normal, is 18.0 mV m/N, along (x, y, z) = (0.84, 0.00, 0.54). The largest shear coefficient of any cut is 8.8 pC/N in size, with the field along a, and the shear in a plane that contains the field. The hydrostatic coefficient, which is the polarisation that an equal pressure on all sides gives, is 2.0 pC/N in size. For a field along the polar axis, in whichever sense gives the larger result, the least of the three principal strain coefficients is −0.2 pC/N. That is no further from zero than its error of 0.8 pC/N, so its sign isn't settled."]}, "run_times": {"this_property": ["r²SCAN DFPT Γ-point phonons, permittivity and Born charges with their ground state (24 atoms, 48 k-points, further k-points of its own for the field's response): 94 s on 16 vCPUs (AMD EPYC).", "r²SCAN single point with Berry-phase polarisation (24 atoms, 75 k-points): 26 s on 4 vCPUs (AMD EPYC).", "r²SCAN single point with Berry-phase polarisation, 6 runs (24 atoms, 75 k-points): 8 to 13 s each on 16 vCPUs (AMD EPYC), summing to 62 s.", "Together these used 43 vCPU-minutes."]}}